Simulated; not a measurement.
{"material": "amorphous SiO₂/largely crystalline HfO₂ with an oxide layer of 75% Dy and 25% Ba", "family": "dipole layers between amorphous silica and largely crystalline hafnia", "design": {"dopant": "Dy", "codopant": "Ba", "share": 25}, "added_cations_1e14_per_cm2": {"Ba": 1.81, "Dy": 5.44}, "method": "Learned potentials made this structure. NEP89 quenched the two films, and PET-MAD relaxed them, and then, with every mass set to 25 u, melted the middle of the stack at 5000 K, held it at 3200 K for 4.5 ps, cooled it to 1400 K in 9 ps and then to 100 K, and relaxed it. r²SCAN in our DFT code at 500 eV (PAW, Γ point, dipole correction) then relaxed it for up to 12 steps, towards 0.12 eV/Å. Atoms tagged 0 stayed where the potentials put them, and those tagged 2 moved as one body. The undoped stacks' and crystalline oxides' values were calculated beforehand in our DFT code, with the same PAW files. A threshold shift is the vacuum step of a blank, which is the same stack with a layer of HfO₂, less this stack's. The learned potential is poor for open 4f shells, so it melted Y in place of Dy, and only the DFT relaxation tells the two apart. There Dy is trivalent, with its 4f electrons held in the core, so their levels are left out of the gap.", "check_against_measurements": "This method missed its check: for six elements, differences between mean shifts were 0.32 V off, where 0.25 was allowed and predicting no change gives 0.44. That supports a large change's direction, and not its size. The other quantities are unchecked. No measured shift was compared for Ba. Measured with Dy alone, in other stacks: about −0.25 V from a 1 nm cap, of which an unknown share reached the interface (Van Elshocht et al., Journal of Vacuum Science and Technology B 27, 209, 2009).", "limits": "There is no silicon channel, gate metal or fixed charge, and the layer was put at the interface by hand. The potentials have no explicit long-range electrostatics. PET-MAD's energies favour large dipoles more than r²SCAN's do, so it probably exaggerates differences between layers. The slab's free faces can set its gap. The melt's height is fixed by an assumed volume for each oxide, which the added thickness mostly repeats.", "note": "This is one small glass. Its step scatters from glass to glass by 0.6 to 1.2 V, depending on the layer, so only the mean of many is a prediction. A state's shares are as our DFT code divides it among the atoms, and another division would give other shares.", "caution": "Some of these results are doubtful; see the notes after them.", "zero_of_the_shifts": "The blank only adds HfO₂ to HfO₂, which should shift nothing, yet its vacuum step lies 0.26 ± 0.05 V from that of the stack with no layer, for an unknown cause. So the zero of these shifts is unsure by about that much, and those from the blank were mostly more negative than the measured ones.", "threshold_shift_of_all_cells_V": {"mean": -0.667, "standard_error": 0.075, "cells": 128, "mean_from_the_stack_with_no_layer": -0.402}, "r2SCAN": {"vacuum_step_hafnia_less_silica_eV": -0.894, "slab_gap_eV": 4.288, "highest_filled_state_shares": {"O": 0.95, "Si": 0.01, "Hf": 0.02, "Ba": 0.0, "Dy": 0.02}, "lowest_empty_state_shares": {"O": 0.4, "Si": 0.0, "Hf": 0.6, "Ba": 0.0, "Dy": 0.0}, "threshold_shift_V": -0.808, "largest_force_left_eV_per_angstrom": 0.226, "dopants": {"Ba": {"effective_coordination_number": 4.95, "oxygen_bond_angstrom": 2.722, "share_of_its_oxygens_on_Si": 0.64, "share_of_its_oxygens_on_Hf": 0.36}, "Dy": {"effective_coordination_number": 5.34, "oxygen_bond_angstrom": 2.266, "share_of_its_oxygens_on_Si": 0.24, "share_of_its_oxygens_on_Hf": 0.83}}, "Si_O_Si_bridges": 43, "oxygens_on_one_Si": 10, "O_O_bonds": 0}, "structure_from_the_learned_potentials": {"cell_angstrom": [10.5, 10.5, 29.0], "elements": "O O O O O Si Si Si Si O Si Si O O O O O O O O Si Si O O Si Si O O O O Si O O Si Si O O Si O O Si Si Si Si O Si O O O O O O Si Si O O O Si O O O O O Si O O O O O Si O O Hf O Hf Hf Hf Hf O O O O O O O O O O O Hf O O O O O O O O O O O O O O Hf Hf Hf O O O O O Hf Hf Hf O O O O O Hf Hf Hf Hf Hf Hf O Hf O Hf Hf O O O O O Hf Hf O O Hf O O O O O Ba O Dy Dy O Dy O O Dy O O Ba Dy Dy O O O", "tags": "0110100111100100111001010110001111000011111110111000011100000000001110012211112111212112212221211212122112122121212112121221222211221111212221121111111111111111111", "positions_angstrom": [[1.5, 6.109, 8.468], [0.307, 1.653, 11.608], [9.619, 9.862, 11.859], [9.453, 1.032, 5.141], [8.125, 8.253, 10.418], [4.208, 8.184, 6.146], [9.647, 2.476, 5.936], [5.337, 3.192, 18.204], [9.353, 9.291, 10.352], [3.932, 9.362, 10.55], [7.578, 4.284, 9.473], [3.072, 6.487, 8.334], [7.533, 4.379, 7.837], [9.895, 4.754, 12.327], [8.498, 3.562, 5.522], [2.8, 2.696, 7.46], [2.208, 1.534, 9.748], [1.148, 3.836, 10.544], [5.694, 7.524, 11.305], [9.347, 2.106, 7.499], [7.524, 4.675, 6.251], [10.177, 4.524, 10.78], [7.769, 8.031, 7.58], [4.152, 1.446, 14.287], [6.704, 9.218, 7.609], [0.179, 6.98, 8.857], [7.852, 6.787, 12.6], [3.265, 4.152, 5.376], [8.193, 6.123, 5.866], [9.105, 8.671, 5.34], [1.647, 2.364, 11.041], [7.449, 0.065, 16.615], [9.143, 0.22, 9.597], [6.546, 2.045, 11.309], [9.963, 10.041, 5.652], [0.976, 9.902, 5.133], [5.645, 8.907, 6.424], [2.952, 1.328, 8.324], [5.858, 0.668, 10.81], [2.856, 2.436, 12.133], [7.247, 7.048, 11.153], [4.111, 7.784, 11.026], [9.503, 0.982, 12.327], [4.063, 2.719, 13.228], [10.105, 6.023, 10.039], [2.338, 2.895, 5.903], [8.041, 1.676, 11.879], [3.572, 6.776, 9.859], [7.227, 5.721, 10.153], [3.351, 7.867, 7.499], [0.69, 3.065, 5.771], [9.98, 10.101, 7.274], [4.397, 5.188, 6.014], [5.018, 10.274, 9.762], [5.92, 9.172, 9.008], [5.558, 2.714, 12.452], [5.934, 4.643, 5.811], [2.359, 10.478, 5.748], [3.961, 5.355, 7.582], [3.424, 9.337, 5.326], [2.252, 0.192, 7.38], [2.692, 1.472, 5.153], [4.458, 0.77, 8.588], [8.807, 7.499, 6.473], [10.143, 7.243, 7.336], [4.354, 6.725, 5.399], [0.118, 8.427, 9.698], [9.042, 3.743, 9.922], [6.597, 3.118, 10.075], [9.003, 0.622, 8.056], [7.481, 0.161, 7.626], [3.36, 7.611, 12.44], [3.993, 4.97, 23.438], [5.143, 3.219, 23.863], [2.876, 8.632, 19.66], [2.986, 1.551, 19.827], [5.707, 10.03, 18.296], [9.942, 5.962, 17.111], [10.392, 3.229, 23.867], [1.975, 6.827, 20.198], [4.6, 0.181, 16.72], [1.822, 1.36, 18.239], [2.7, 3.227, 23.814], [9.631, 1.114, 13.897], [5.463, 4.971, 22.049], [2.671, 9.197, 15.071], [6.782, 6.706, 20.186], [5.462, 8.472, 22.047], [10.389, 10.228, 23.862], [0.316, 10.181, 18.389], [7.947, 10.226, 23.813], [7.989, 8.476, 21.855], [5.464, 1.474, 22.044], [3.766, 5.649, 18.171], [2.698, 10.224, 23.81], [6.184, 9.48, 14.47], [6.296, 4.618, 18.232], [2.742, 1.479, 21.855], [0.571, 0.088, 16.305], [2.74, 8.478, 21.85], [9.642, 3.959, 16.735], [5.14, 10.223, 23.86], [5.137, 6.721, 23.862], [8.366, 6.383, 15.994], [2.595, 5.002, 19.644], [1.328, 10.229, 22.337], [0.974, 8.552, 15.928], [7.991, 4.975, 21.858], [10.388, 6.725, 23.863], [1.868, 8.849, 17.978], [7.946, 6.729, 23.813], [6.942, 8.26, 17.875], [6.581, 3.223, 22.337], [5.49, 6.602, 17.772], [1.331, 3.229, 22.339], [1.579, 10.234, 20.206], [4.49, 3.19, 16.826], [7.992, 1.478, 21.856], [6.818, 10.032, 20.021], [7.95, 3.226, 23.814], [0.436, 3.089, 18.134], [3.99, 8.472, 23.436], [9.241, 8.476, 23.441], [7.837, 4.849, 19.769], [6.577, 6.723, 22.338], [9.244, 4.975, 23.442], [2.696, 6.728, 23.806], [3.996, 1.472, 23.438], [9.301, 3.548, 19.441], [5.944, 0.793, 15.301], [6.579, 10.224, 22.337], [0.212, 8.478, 22.051], [4.125, 10.45, 19.581], [6.804, 3.23, 20.339], [9.051, 6.408, 18.968], [4.129, 3.226, 19.402], [9.244, 1.478, 23.442], [8.152, 8.235, 19.556], [0.214, 1.482, 22.051], [2.742, 4.973, 21.853], [1.326, 6.727, 22.334], [7.2, 2.284, 15.057], [1.629, 3.016, 16.309], [0.212, 4.977, 22.049], [1.583, 3.196, 20.145], [9.682, 1.413, 18.065], [0.216, 7.205, 12.639], [4.969, 6.733, 15.898], [3.007, 4.658, 16.035], [8.112, 8.543, 15.708], [3.782, 4.06, 14.065], [9.09, 1.612, 15.874], [1.13, 4.996, 18.283], [1.088, 6.474, 15.96], [2.61, 1.019, 16.029], [4.579, 8.202, 18.643], [6.169, 1.769, 18.342], [7.795, 4.647, 14.027], [8.09, 1.512, 19.636], [4.398, 8.211, 14.308], [9.356, 9.83, 19.705], [9.997, 8.522, 14.635], [9.837, 8.441, 17.386]]}, "structure_after_r2SCAN": {"cell_angstrom": [10.5, 10.5, 29.0], "elements": "O O O O O Si Si Si Si O Si Si O O O O O O O O Si Si O O Si Si O O O O Si O O Si Si O O Si O O Si Si Si Si O Si O O O O O O Si Si O O O Si O O O O O Si O O O O O Si O O Hf O Hf Hf Hf Hf O O O O O O O O O O O Hf O O O O O O O O O O O O O O Hf Hf Hf O O O O O Hf Hf Hf O O O O O Hf Hf Hf Hf Hf Hf O Hf O Hf Hf O O O O O Hf Hf O O Hf O O O O O Ba O Dy Dy O Dy O O Dy O O Ba Dy Dy O O O", "tags": "0110100111100100111001010110001111000011111110111000011100000000001110012211112111212112212221211212122112122121212112121221222211221111212221121111111111111111111", "positions_angstrom": [[1.5, 6.109, 8.468], [0.276, 1.733, 11.417], [9.711, 9.867, 11.832], [9.453, 1.032, 5.141], [8.196, 8.166, 10.532], [4.208, 8.184, 6.146], [9.647, 2.476, 5.936], [5.62, 2.788, 17.759], [9.38, 9.251, 10.369], [3.929, 9.334, 10.521], [7.636, 4.26, 9.474], [3.072, 6.487, 8.334], [7.533, 4.379, 7.837], [9.969, 4.76, 12.251], [8.498, 3.562, 5.522], [2.8, 2.696, 7.46], [2.156, 1.497, 9.689], [1.238, 3.9, 10.463], [5.716, 7.508, 11.244], [9.347, 2.106, 7.499], [7.524, 4.675, 6.251], [10.24, 4.528, 10.707], [7.769, 8.031, 7.58], [4.174, 1.274, 14.028], [6.704, 9.218, 7.609], [0.19, 6.992, 8.842], [7.673, 6.833, 12.822], [3.265, 4.152, 5.376], [8.193, 6.123, 5.866], [9.105, 8.671, 5.34], [1.661, 2.394, 10.937], [7.476, -0.436, 16.167], [9.099, 0.159, 9.587], [6.61, 1.974, 11.234], [9.963, 10.041, 5.652], [0.976, 9.902, 5.133], [5.645, 8.907, 6.424], [2.952, 1.328, 8.324], [5.921, 0.598, 10.764], [2.902, 2.372, 11.97], [7.264, 7.012, 11.275], [4.145, 7.754, 10.969], [9.59, 0.987, 12.232], [4.102, 2.608, 13.065], [10.114, 6.034, 10.01], [2.338, 2.895, 5.903], [8.091, 1.644, 11.856], [3.609, 6.737, 9.83], [7.312, 5.63, 10.323], [3.351, 7.867, 7.499], [0.69, 3.065, 5.771], [9.98, 10.101, 7.274], [4.397, 5.188, 6.014], [5.02, 10.247, 9.74], [5.922, 9.139, 8.999], [5.616, 2.664, 12.342], [5.934, 4.643, 5.811], [2.359, 10.478, 5.748], [3.961, 5.355, 7.582], [3.424, 9.337, 5.326], [2.252, 0.192, 7.38], [2.692, 1.472, 5.153], [4.458, 0.77, 8.588], [8.807, 7.499, 6.473], [10.143, 7.243, 7.336], [4.354, 6.725, 5.399], [0.149, 8.431, 9.678], [9.122, 3.726, 9.85], [6.692, 3.038, 10.0], [9.003, 0.622, 8.056], [7.481, 0.161, 7.626], [3.358, 7.486, 12.338], [4.331, 4.55, 23.046], [5.481, 2.799, 23.471], [3.189, 8.232, 19.257], [3.317, 1.137, 19.442], [6.004, 9.586, 17.845], [10.092, 5.432, 16.727], [10.731, 2.809, 23.475], [2.297, 6.41, 19.791], [4.68, -0.303, 16.347], [2.07, 0.95, 17.914], [3.039, 2.807, 23.422], [9.903, 1.148, 13.764], [5.801, 4.55, 21.657], [2.562, 8.853, 14.76], [7.104, 6.294, 19.714], [5.8, 8.052, 21.654], [10.727, 9.808, 23.47], [0.558, 9.814, 18.204], [8.285, 9.806, 23.42], [8.327, 8.056, 21.463], [5.802, 1.054, 21.652], [4.104, 5.264, 17.757], [3.036, 9.804, 23.417], [6.122, 9.353, 13.973], [6.602, 4.179, 17.806], [3.08, 1.059, 21.462], [0.631, -0.297, 16.082], [3.078, 8.057, 21.458], [9.806, 3.474, 16.46], [5.478, 9.802, 23.467], [5.476, 6.3, 23.47], [8.516, 5.944, 15.706], [2.924, 4.603, 19.24], [1.666, 9.809, 21.944], [0.941, 8.197, 15.748], [8.329, 4.555, 21.465], [10.727, 6.305, 23.471], [2.117, 8.483, 17.63], [8.284, 6.309, 23.42], [7.264, 7.857, 17.457], [6.919, 2.803, 21.945], [5.9, 6.223, 17.455], [1.669, 2.809, 21.946], [1.914, 9.831, 19.859], [4.745, 2.776, 16.4], [8.331, 1.058, 21.464], [7.1, 9.613, 19.559], [8.288, 2.806, 23.422], [0.693, 2.646, 17.854], [4.328, 8.052, 23.043], [9.579, 8.055, 23.048], [8.126, 4.425, 19.394], [6.915, 6.302, 21.946], [9.582, 4.555, 23.049], [3.034, 6.307, 23.413], [4.334, 1.052, 23.046], [9.612, 3.136, 19.154], [5.972, 0.566, 15.007], [6.917, 9.804, 21.945], [0.55, 8.057, 21.658], [4.421, 10.048, 19.164], [7.065, 2.812, 19.939], [9.362, 5.909, 18.579], [4.433, 2.816, 18.973], [9.582, 1.058, 23.049], [8.57, 7.862, 19.046], [0.552, 1.061, 21.659], [3.08, 4.552, 21.46], [1.664, 6.306, 21.942], [7.319, 1.96, 14.838], [1.787, 2.574, 15.994], [0.55, 4.556, 21.656], [1.905, 2.8, 19.765], [9.913, 1.004, 17.819], [0.631, 7.097, 12.546], [5.583, 6.688, 15.566], [3.065, 4.261, 15.864], [7.854, 7.963, 14.991], [3.812, 3.961, 13.858], [9.138, 1.157, 15.71], [1.508, 4.536, 17.827], [1.17, 6.116, 15.594], [2.663, 0.562, 15.705], [4.888, 7.781, 18.273], [6.454, 1.363, 17.864], [7.866, 4.272, 13.793], [8.305, 1.082, 19.293], [4.448, 8.022, 14.179], [9.626, 9.525, 19.53], [9.937, 8.203, 14.465], [10.038, 8.091, 17.424]]}, "notes_on_the_results": {"known_limit": "Where our DFT code holds a lanthanide's 4f shell in the core, it uses pslibrary's PAW files with an added f projector. That projector was set by agreement with VASP, so a repeat in VASP isn't wholly independent. "}, "run_times": ["melt and quench of 2 cells with the learned potential PET-MAD, 64 runs (163 atoms): 2,041 to 4,757 s each on 4 vCPUs (AMD EPYC, Intel Xeon).", "r²SCAN relaxation in our DFT code, 128 runs (163 atoms): 119 to 1,450 s each on 16 vCPUs (AMD EPYC, Intel Xeon).", "HSE06 single point in our DFT code, 4 runs (163 atoms): 458 to 1,595 s each on 16 vCPUs (AMD EPYC, Intel Xeon)."]}